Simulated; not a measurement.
{"formula": "Sc5Ag3", "space_group": "P4/mmm", "property": "electric field gradients and quadrupole couplings", "method": {"name": "r²SCAN", "program": "dft", "known_error": "In our tests on 74 crystals, none a known magnet or with a U, 83 quadrupole couplings lay typically 10% from the measured ones, but small ones can be far off, and in four salts with nearly degenerate d orbitals Fe's Mössbauer splittings were mostly 1.6 to 3 times too large."}, "notes": ["The gradients are for atoms at rest. Vzz is the tensor's principal value of largest size. A coupling is the size of eQVzz/h, for the isotope's tabulated quadrupole moment Q (Stone, IAEA, INDC(NDS)-0833, 2021). A site's number counts its element's sites in the structure's order.", "The gradients are those of the magnetic state, whose order, uneven filling of the orbitals or slight distortion can give a site a gradient or an asymmetry that the structure's symmetry forbids. Where it makes a site's atoms differ, the largest is given. An NQR line leaves out the hyperfine field of that order, which would split it.", "The remaining notes are on the crystal's structure and ground state.", "r²SCAN can give a metal moments that are too large, or that the real one lacks, and can choose the wrong order."], "caution": "Some of these results are doubtful; see the notes after them.", "values": {"sites": {"Sc1": {"Vzz_1e21_V_per_m2": -0.5, "asymmetry": 0.0, "Vzz_axis": "along c", "isotope": "45Sc", "quadrupole_coupling_size_MHz": 2.64, "highest_NQR_line_MHz": 0.565}, "Sc2": {"Vzz_1e21_V_per_m2": 0.87, "asymmetry": 0.0, "Vzz_axis": "along c", "isotope": "45Sc", "quadrupole_coupling_size_MHz": 4.62, "highest_NQR_line_MHz": 0.989}, "Sc3": {"Vzz_1e21_V_per_m2": 0.16, "asymmetry": 0.0, "Vzz_axis": "along c", "isotope": "45Sc", "quadrupole_coupling_size_MHz": 0.869, "highest_NQR_line_MHz": 0.186}, "Ag1": {"Vzz_1e21_V_per_m2": -5.12, "asymmetry": 0.0}, "Ag2": {"Vzz_1e21_V_per_m2": -2.09, "asymmetry": 0.0}}}, "structure": {"cell": {"a": 3.394, "c": 14.721}, "sites": [["Sc", "1a", 0, 0, 0], ["Sc", "2g", 0, 0, 0.2342], ["Sc", "2h", 0.5, 0.5, 0.3826], ["Ag", "1b", 0, 0, 0.5], ["Ag", "2h", 0.5, 0.5, 0.1202]], "relaxed_in": "r²SCAN", "starting_structure": "a calculated one from the Alexandria database"}, "ground_state": {"method": "r²SCAN", "program": "dft", "energy_above_hull_meV_per_atom": 25, "magnetic_order": "antiferromagnetic", "kind_of_order_is_decided_in_this_method": false}, "notes_on_the_results": {"notes": ["At Sc3, a coarser mesh of k-points changes the gradient by 9%.", "At Ag1 and Ag2, a coarser mesh of k-points may change the gradient by up to a quarter, or by 0.04 × 10²¹ V/m² where it is small.", "The remaining notes are on the crystal's structure and ground state.", "The magnetic order is undecided, since the lowest states are too close to rank with confidence."]}, "run_times": {"this_property": ["r²SCAN single point with electric field gradients, 2 runs (16 atoms, spin-polarised): 30 s (256 k-points) and 47 s (676 k-points) on 16 vCPUs (AMD EPYC)."]}}